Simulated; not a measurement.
{"formula": "MgIr3Si7", "space_group": "R-3c", "property": "Raman spectrum", "method": {"name": "harmonic modes at Γ, from force constants by perturbation theory in r²SCAN", "program": "The DFT code, with our own scripts for the modes and their symmetries", "known_error": "In our tests on 8 metals, half of 23 measured Raman lines were met within 2.1%, but three were 13 to 15% off."}, "notes": ["Only a few kinds of bond are examined in naming a mode's motion, so it may also stretch others.", "The lines' areas aren't calculated.", "The k-points can move a metal's low modes far: in our tests a denser mesh raised one by half in one metal, and made a large imaginary one real in another.", "The values leave out spin–orbit coupling."], "caution": "Some of these results are doubtful; see the notes after them.", "values": {"lines_allowed_by_symmetry": 14, "strongest_line_cm-1": null, "strongest_line_percent_of_area": null, "strongest_line_efficiency_1e-9_per_cm_per_sr": null, "total_efficiency_1e-9_per_cm_per_sr": null, "lines": [{"frequency_cm-1": 108, "symmetry": "Eg", "kinetic_energy_and_motion": "Ir 93%"}, {"frequency_cm-1": 135, "symmetry": "Eg", "kinetic_energy_and_motion": "Ir 80%, Si 20%"}, {"frequency_cm-1": 152, "symmetry": "A1g", "kinetic_energy_and_motion": "Ir 95%"}, {"frequency_cm-1": 158, "symmetry": "Eg", "kinetic_energy_and_motion": "Ir 79%, Si 21%"}, {"frequency_cm-1": 184, "symmetry": "Eg", "kinetic_energy_and_motion": "Si 66%, Ir 34%"}, {"frequency_cm-1": 214, "symmetry": "Eg", "kinetic_energy_and_motion": "Si 99%; stretches Si–Si"}, {"frequency_cm-1": 290, "symmetry": "A1g", "kinetic_energy_and_motion": "Si 100%; stretches Si–Si and Ir–Si"}, {"frequency_cm-1": 301, "symmetry": "Eg", "kinetic_energy_and_motion": "Si 97%; stretches Ir–Si"}, {"frequency_cm-1": 321, "symmetry": "Eg", "kinetic_energy_and_motion": "Si 98%; stretches Ir–Si"}, {"frequency_cm-1": 344, "symmetry": "A1g", "kinetic_energy_and_motion": "Si 100%; stretches Si–Si"}, {"frequency_cm-1": 361, "symmetry": "Eg", "kinetic_energy_and_motion": "Si 96%; stretches Ir–Si"}, {"frequency_cm-1": 388, "symmetry": "A1g", "kinetic_energy_and_motion": "Si 96%; stretches Ir–Si and Si–Si"}, {"frequency_cm-1": 415, "symmetry": "Eg", "kinetic_energy_and_motion": "Si 96%; stretches Ir–Si and Si–Si"}, {"frequency_cm-1": 442, "symmetry": "Eg", "kinetic_energy_and_motion": "Si 99%; stretches Si–Si and Ir–Si"}], "optical_modes_by_where_symmetry_allows_them": {"Raman": "4A1g + 10Eg", "infrared": "6A2u + 11Eu", "neither Raman nor infrared": "5A1u + 6A2g"}}, "structure": {"cell": {"a": 7.533, "c": 19.867}, "sites": [["Mg", "6b", 0, 0, 0], ["Ir", "18e", 0.3242, 0, 0.25], ["Si", "6a", 0, 0, 0.25], ["Si", "36f", 0.0121, 0.2009, 0.1373]], "relaxed_in": "r²SCAN", "starting_structure": "a measured one from the Crystallography Open Database"}, "ground_state": {"method": "r²SCAN", "program": "dft", "energy_above_hull_meV_per_atom": 1, "magnetic_order": "none"}, "notes_on_the_results": {"notes": ["In r²SCAN the crystal has no gap, so any laser would be in resonance.", "A separate calculation of its harmonic spectrum, by frozen waves, found no imaginary mode at its own wavevectors."]}, "run_times": {"this_property": ["r²SCAN DFPT Γ-point phonons with their ground state (22 atoms, 320 k-points): 50 min on 16 vCPUs (AMD EPYC)."]}}